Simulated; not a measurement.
{"formula": "Rb6AuBr2Cl3", "space_group": "C2/m", "property": "band gap", "method": {"name": "HSE06, without phonons or spin–orbit coupling, but for the values that name the coupling", "program": "dft"}, "notes": ["The change that spin–orbit coupling makes to the gap is from HSE06 made self-consistent with it.", "Coordinates of k are in the reciprocal axes of the conventional cell."], "values": {"band_gap_eV": 4.03, "gap_type": "indirect", "valence_top_at": "zone-boundary point k = (0.5, 0.5, −0.5)", "conduction_bottom_at": "zone-boundary point k = (0, 0, 0.5)", "least_direct_gap_eV": 4.07, "least_direct_gap_at": "zone-boundary point k = (0.5, 0.5, −0.5)", "band_gap_with_spin_orbit_eV": 3.99, "gap_type_with_spin_orbit": "direct, or nearly so", "least_direct_gap_with_spin_orbit_eV": 3.99}, "structure": {"cell": {"a": 20.662, "b": 4.72, "c": 9.5, "beta": 103.52}, "sites": [["Rb", "4i", 0.1641, 0, 0.5895], ["Rb", "4i", 0.1697, 0, 0.0761], ["Rb", "4i", 0.4971, 0, 0.2585], ["Au", "2a", 0, 0, 0], ["Br", "4i", 0.3336, 0, 0.6675], ["Cl", "2c", 0, 0, 0.5], ["Cl", "4i", 0.3333, 0, 0.1674]], "relaxed_in": "r²SCAN+rVV10", "starting_structure": "a calculated one from the Alexandria database"}, "ground_state": {"method": "r²SCAN+rVV10", "program": "dft", "energy_above_hull_meV_per_atom": 27, "band_gap_eV": 3.76, "band_gap_with_spin_orbit_eV": 3.69, "magnetic_order": "none"}, "notes_on_the_results": {"on_the_method": {"known_error": "In our tests on ten ionic halides to which it gave 4 to 6 eV, HSE06 was 1.1 to 2.6 eV narrower than the measured band gap."}}, "run_times": {"this_property": ["HSE06 single point with band energies, 2 runs (12 atoms): 13 s (10 k-points, bands at 2 k-points) and 31 s (15 k-points, bands at 7 k-points) on 16 vCPUs (Intel Xeon).", "HSE06+SOC single point with band energies (12 atoms, 10 k-points, bands at 2 k-points): 79 s on 16 vCPUs (Intel Xeon).", "Together these used 33 vCPU-minutes."]}}